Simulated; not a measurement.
{"formula": "Ba5Ge2As", "space_group": "I4/mcm", "property": "magnetic ground state among collinear orders", "method": {"name": "r²SCAN", "program": "dft", "known_error": "On insulators without a U in our tests, it told rightly whether a magnet has a net moment or is an antiferromagnet in 124 of 135, missed measured ordered moments by 0.4 μB on average, and gave an order to 9 of 22 that really have none. Its competing phases and elements may have used any of our builds. Put on one zero, their energies agreed within 0.13 meV per atom in nine of ten, but about one magnetic run in fifty ended in another state."}, "notes": ["The moments are spins alone, and a site's is that within a sphere whose radius is about 0.4 of its atom's shortest bond.", "A label such as Ba2 counts that element's sites, in the structure's order."], "caution": "Some of these results are doubtful; see the notes after them.", "structure": {"cell": {"a": 8.676, "c": 15.848}, "sites": [["Ba", "4c", 0, 0, 0], ["Ba", "16l", 0.1761, 0.6761, 0.1444], ["Ge", "8h", 0.3915, 0.8915, 0], ["As", "4a", 0, 0, 0.25]], "relaxed_in": "r²SCAN", "starting_structure": "a calculated one from the Alexandria database"}, "values": {"magnetic_order": "antiferromagnetic", "kind_of_order_is_decided_in_this_method": true, "net_moment_μB_per_formula_unit": 0.0, "site_moments_μB": {"Ba2": [0.05, -0.05], "As": [0.01, -0.01]}, "list_of_orders": [{"order": "the ground state's order (spins opposed in none of the Ba2–Ba2 pairs at 3.81 Å and all at 4.59 Å)", "energy_meV_per_magnetic_atom": -4.6}, {"order": "spins opposed in all of the Ba2–Ba2 pairs at 3.81 Å and all at 4.59 Å", "energy_meV_per_magnetic_atom": -3.1}, {"order": "spins opposed in half of the Ba2–Ba2 pairs at 3.81 Å and half at 4.59 Å", "energy_meV_per_magnetic_atom": -2.1}, {"order": "spins opposed in half of the Ba2–Ba2 pairs at 3.81 Å and none at 4.59 Å", "energy_meV_per_magnetic_atom": -0.3}, {"order": "parallel spins", "energy_meV_per_magnetic_atom": 0}]}, "ground_state": {"method": "r²SCAN", "program": "dft", "energy_above_hull_meV_per_atom": 34}, "notes_on_the_results": {"notes": ["By their coarse meshes of k-points, the list's energies can be several meV off.", "Spins are parallel out to 4.53 Å, and opposed in all of the Ba2–Ba2 pairs at 4.58 Å and in all at 6.29 Å. Each spin is spread over several atoms or lies between them. The spin density's absolute value adds up to 0.95 μB per formula unit, and the moments within atomic spheres, without their signs, to 0.22. The state that counts as parallel spins has a net moment of 1.00 μB per formula unit.", "This is the lowest state found from 18 collinear starts. The list's distances and energies, per magnetic atom, are from rougher runs with fewer k-points, on the structure relaxed from parallel spins. With the two compared states relaxed and with the full k-points, this state lies 3.1 meV per magnetic atom below parallel spins. Most of the moment lies outside the spheres of the atoms that count as magnetic, so these energies aren't couplings between those atoms' spins. The list leaves out the starts that lost their opposed spins, or that were compared only on other k-points. On the structure relaxed from parallel spins, this order lies 3.1 meV per magnetic atom below them with the full k-points, and 3.0 below them with a finer mesh. The atoms that count as magnetic here are 4/5 of the Ba."]}}